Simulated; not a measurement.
{"formula": "Sr3Ga2Sn4", "space_group": "C2/m", "property": "plasma frequency and Fermi velocity", "method": {"name": "r²SCAN", "program": "The DFT code and BoltzTraP2 26.3.1", "known_error": "In our tests on 28 metals, its plasma frequencies missed the measured ones by 13% in the median and were mostly too high, most of all in the magnets Fe and FeSn, at 1.7 and 2.6 times the measured."}, "notes": ["BoltzTraP2 interpolated the bands from 4606 irreducible k-points. The sums over the Fermi surface are at 300 K, without spin–orbit coupling. The plasma frequency is Drude's, unscreened. All electrons are taken to have one mean free path λ, which isn't calculated. Correlations that make electrons heavier are left out."], "values": {"plasma_frequency_eV": 1.6, "rms_fermi_velocity_1e5_m_per_s": 5.21, "resistivity_times_mean_free_path_1e-16_ohm_m2": 107, "lowest_plasma_frequency_eV": 0.9, "highest_plasma_frequency_eV": 2.14, "resistivity_times_mean_free_path_along_best_axis_1e-16_ohm_m2": 66.4, "resistivity_times_mean_free_path_along_worst_axis_1e-16_ohm_m2": 286}, "structure": {"cell": {"a": 12.948, "b": 4.542, "c": 9.547, "beta": 108.19}, "sites": [["Sr", "2a", 0, 0, 0], ["Sr", "4i", 0.3811, 0, 0.3155], ["Ga", "4i", 0.2919, 0, 0.6491], ["Sn", "4i", 0.1006, 0, 0.3872], ["Sn", "4i", 0.2967, 0, 0.9444]], "relaxed_in": "r²SCAN", "starting_structure": "a calculated one from the Alexandria database"}, "ground_state": {"method": "r²SCAN", "program": "dft", "energy_above_hull_meV_per_atom": 45, "magnetic_order": "none"}, "notes_on_the_results": {"notes": ["The plasma frequency is 2.14 eV at 20° from [10−1], 1.52 along b and 0.90 at 2° from [101], with a root mean square of 1.60. On their own k-mesh, these sums have 0.11 states per eV and atom at the Fermi level.", "The resistivity times λ is 66.4 × 10⁻¹⁶ Ω m² at 20° from [10−1], 105 along b and 286 at 2° from [101], with a harmonic mean of 107."]}, "run_times": {"this_property": ["r²SCAN single point with band energies, 10 runs (9 atoms, 180 k-points): from 11 s (bands at 82 k-points) to 59 s (bands at 2,303 k-points) on 16 vCPUs (AMD EPYC), summing to 4.1 min.", "BoltzTraP2, band interpolation and Boltzmann transport, 4 runs (9 atoms): from 3 s (4 bands, 82 irreducible k-points) to 14 s (5 bands, 1,691 irreducible k-points) on 4 vCPUs (AMD EPYC), summing to 25 s.", "BoltzTraP2, band interpolation and Boltzmann transport (9 atoms, 5 bands, 4,606 irreducible k-points): 52 s on 32 vCPUs (AMD EPYC).", "Together these used 95 vCPU-minutes."]}}